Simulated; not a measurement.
{"formula": "ScIrAl", "space_group": "Pnma", "property": "Bader charges", "method": {"name": "r²SCAN, with Bader's analysis of the density", "program": "our DFT code", "known_error": "In our tests on over 100 crystals, our DFT code's and VASP's mean charges of an element differed by 0.01 e in the median, and by about 0.3 e at most, in perchlorates, where our DFT code's match a calculation with all the electrons."}, "notes": ["A Bader charge is not an oxidation state: in a salt it's usually smaller, and in an alloy it also counts how the atoms share the space.", "Our own script averages the atoms' charges, and gives any maximum of the density on a bond between two like atoms of a non-metal or metalloid to those atoms.", "Electrons between the atoms, as in an electride, count as an atom's unless the density has a maximum there.", "The values leave out spin–orbit coupling."], "values": {"mean_charges_e": {"Sc": 1.62, "Ir": -3.39, "Al": 1.77}, "mean_basin_volumes_Å3": {"Sc": 10.7, "Ir": 33.1, "Al": 7.3}}, "structure": {"cell": {"a": 6.43, "b": 4.163, "c": 7.641}, "sites": [["Sc", "4c", 0.0306, 0.25, 0.1748], ["Ir", "4c", 0.2588, 0.25, 0.8755], ["Al", "4c", 0.1428, 0.25, 0.5568]], "relaxed_in": "r²SCAN", "starting_structure": "a calculated one from the Open Quantum Materials Database"}, "ground_state": {"method": "r²SCAN", "program": "our DFT code", "energy_above_hull_meV_per_atom": 21, "magnetic_order": "none"}, "run_times": {"this_property": ["Our DFT code, r²SCAN single point with Bader charges (12 atoms, 420 k-points): 43 s on 4 vCPUs (AMD EPYC)."]}}